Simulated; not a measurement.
{"material": "amorphous P₀.₉Ca₀.₁O₂.₃₅ on GaN", "family": "amorphous insulators on GaN and silicon carbide", "design": {"channel": "GaN", "host": "P", "guest": "Ca", "share": 0.1, "nitrogen": 0}, "what": "one periodic stack of amorphous P₀.₉Ca₀.₁O₂.₃₅ and GaN(0001), with two interfaces", "formula": "Ca3Ga120H18N120O87P30", "method": "Quenched from the melt with the learned potential PET-MAD, and partly relaxed in r²SCAN with the channel's inner planes held. The barriers use this stack's line-up, HSE06 edges for the channel, and dielectric-dependent PBE0 edges for the vibrating glass. The channel is two mirrored halves, whose backs are capped with hydrogen and face each other across a gap.", "check_against_measurements": {"summary": "Barriers for holes were compared with 18 photoemission values from three groups, mostly of simple oxides on GaN. A change of insulator within one group's values was 0.63 eV off, against 1.03 eV for predicting no change, but among the metal oxides alone it was hardly better than predicting no change. Barriers for electrons failed the same check (1.6 eV off, no better than no change), and oxynitrides, the interface's own dipole and the other properties are unchecked.", "properties": {"barrier for holes": {"bar": "missed, with an error in a change of 0.63 eV, where 0.5 was allowed and predicting no change gives 1.03", "least_change_taken_as_resolved": "0.65 eV"}}, "failed": {"barrier for electrons": "an error in a change of 1.63 eV, against a bar of 0.50 and 1.60 for predicting no change"}}, "known_limit": "Against 12 measured cases on GaN and SiC, ten of this method's conduction edges were within about 0.8 eV, as often high as low. MgO's was about 3 eV too low, and that of an oxide of Al and Ti 1.5 eV too high. So a change in the barrier for electrons between insulators was no better than predicting none.", "caveats": ["By our own rule, a cell is partly crystallised if its cations' strongest Bragg peak is over half a perfect crystal's. Glassy ones have 0.15 to 0.4 of it, and some lie between.", "The hybrid's gaps of these glasses can miss those of real films by about 2 eV either way. Silica's is 9.9 eV against a measured 8.9 (Afanas'ev and Stesmans, 2000), and MgO's barriers on GaN are 2.3 eV for holes and 0.1 for electrons, against a measured 1.2 and 2.8 (Supardan and colleagues, 2019)."], "quench_ps": 14.1, "partly_crystallised": false, "strongest_bragg_peak_of_the_cations": 0.326, "barriers_ev": {"electrons": 3.978, "holes": 1.82}, "r2scan_gap_at_one_k_point_ev": 1.228, "largest_force_left_ev_angstrom": 0.376, "structure_from_learned_potential": {"lattice_angstrom": [[9.567, 5.524, 0.0], [-9.567, 5.524, 0.0], [0.0, 0.0, 49.248]], "sites_fractional": [["Ga", 0.9937, 0.4929, 0.5697], ["Ga", 0.1606, 0.8251, 0.5684], ["Ga", 0.001, 0.9991, 0.5686], ["Ga", 0.1687, 0.3352, 0.5701], ["Ga", 0.3332, 0.6734, 0.569], ["Ga", 0.3307, 0.1595, 0.5701], ["Ga", 0.5019, 0.5017, 0.5714], ["Ga", 0.6659, 0.8366, 0.5681], ["Ga", 0.499, 0.9992, 0.5694], ["Ga", 0.6684, 0.3315, 0.5703], ["Ga", 0.8303, 0.6664, 0.5711], ["Ga", 0.8406, 0.1652, 0.5682], ["N", 0.1599, 0.6576, 0.5559], ["N", 0.3286, 0.9928, 0.5561], ["N", 0.1685, 0.1675, 0.5571], ["N", 0.3377, 0.5056, 0.5581], ["N", 0.501, 0.836, 0.5555], ["N", 0.4988, 0.3314, 0.5586], ["N", 0.6656, 0.6679, 0.5572], ["N", 0.8345, 0.9969, 0.5553], ["N", 0.6725, 0.167, 0.5569], ["N", 0.8319, 0.5025, 0.5569], ["N", 0.9961, 0.8302, 0.557], ["N", 0.0041, 0.3334, 0.5557], ["Ga", 0.1655, 0.6648, 0.5167], ["Ga", 0.3328, 0.9989, 0.5169], ["Ga", 0.1672, 0.1671, 0.5172], ["Ga", 0.3343, 0.5011, 0.5177], ["Ga", 0.5001, 0.834, 0.5164], ["Ga", 0.4999, 0.3332, 0.5178], ["Ga", 0.6667, 0.6668, 0.5173], ["Ga", 0.8334, 0.9996, 0.5163], ["Ga", 0.6677, 0.1669, 0.5172], ["Ga", 0.8336, 0.5009, 0.5173], ["Ga", 0.9991, 0.8325, 0.5171], ["Ga", 0.0011, 0.3338, 0.5167], ["N", 0.0, 0.5, 0.504], ["N", 0.1667, 0.8333, 0.504], ["N", 0.0, 0.0, 0.504], ["N", 0.1667, 0.3333, 0.504], ["N", 0.3333, 0.6667, 0.504], ["N", 0.3333, 0.1667, 0.504], ["N", 0.5, 0.5, 0.504], ["N", 0.6667, 0.8333, 0.504], ["N", 0.5, 0.0, 0.504], ["N", 0.6667, 0.3333, 0.504], ["N", 0.8333, 0.6667, 0.504], ["N", 0.8333, 0.1667, 0.504], ["Ga", 0.0, 0.5, 0.4642], ["Ga", 0.1667, 0.8333, 0.4642], ["Ga", 0.0, 0.0, 0.4642], ["Ga", 0.1667, 0.3333, 0.4642], ["Ga", 0.3333, 0.6667, 0.4642], ["Ga", 0.3333, 0.1667, 0.4642], ["Ga", 0.5, 0.5, 0.4642], ["Ga", 0.6667, 0.8333, 0.4642], ["Ga", 0.5, 0.0, 0.4642], ["Ga", 0.6667, 0.3333, 0.4642], ["Ga", 0.8333, 0.6667, 0.4642], ["Ga", 0.8333, 0.1667, 0.4642], ["N", 0.1667, 0.6667, 0.4512], ["N", 0.3333, 1.0, 0.4512], ["N", 0.1667, 0.1667, 0.4512], ["N", 0.3333, 0.5, 0.4512], ["N", 0.5, 0.8333, 0.4512], ["N", 0.5, 0.3333, 0.4512], ["N", 0.6667, 0.6667, 0.4512], ["N", 0.8333, 1.0, 0.4512], ["N", 0.6667, 0.1667, 0.4512], ["N", 0.8333, 0.5, 0.4512], ["N", 0.0, 0.8333, 0.4512], ["N", 1.0, 0.3333, 0.4512], ["Ga", 0.1667, 0.6667, 0.4115], ["Ga", 0.3333, 1.0, 0.4115], ["Ga", 0.1667, 0.1667, 0.4115], ["Ga", 0.3333, 0.5, 0.4115], ["Ga", 0.5, 0.8333, 0.4115], ["Ga", 0.5, 0.3333, 0.4115], ["Ga", 0.6667, 0.6667, 0.4115], ["Ga", 0.8333, 1.0, 0.4115], ["Ga", 0.6667, 0.1667, 0.4115], ["Ga", 0.8333, 0.5, 0.4115], ["Ga", 0.0, 0.8333, 0.4115], ["Ga", 1.0, 0.3333, 0.4115], ["N", 0.0, 0.5, 0.3985], ["N", 0.1667, 0.8333, 0.3985], ["N", 0.0, 0.0, 0.3985], ["N", 0.1667, 0.3333, 0.3985], ["N", 0.3333, 0.6667, 0.3985], ["N", 0.3333, 0.1667, 0.3985], ["N", 0.5, 0.5, 0.3985], ["N", 0.6667, 0.8333, 0.3985], ["N", 0.5, 0.0, 0.3985], ["N", 0.6667, 0.3333, 0.3985], ["N", 0.8333, 0.6667, 0.3985], ["N", 0.8333, 0.1667, 0.3985], ["Ga", 0.0, 0.5, 0.3588], ["Ga", 0.1667, 0.8333, 0.3588], ["Ga", 0.0, 0.0, 0.3588], ["Ga", 0.1667, 0.3333, 0.3588], ["Ga", 0.3333, 0.6667, 0.3588], ["Ga", 0.3333, 0.1667, 0.3588], ["Ga", 0.5, 0.5, 0.3588], ["Ga", 0.6667, 0.8333, 0.3588], ["Ga", 0.5, 0.0, 0.3588], ["Ga", 0.6667, 0.3333, 0.3588], ["Ga", 0.8333, 0.6667, 0.3588], ["Ga", 0.8333, 0.1667, 0.3588], ["N", 0.1667, 0.6667, 0.3458], ["N", 0.3333, 1.0, 0.3458], ["N", 0.1667, 0.1667, 0.3458], ["N", 0.3333, 0.5, 0.3458], ["N", 0.5, 0.8333, 0.3458], ["N", 0.5, 0.3333, 0.3458], ["N", 0.6667, 0.6667, 0.3458], ["N", 0.8333, 1.0, 0.3458], ["N", 0.6667, 0.1667, 0.3458], ["N", 0.8333, 0.5, 0.3458], ["N", 0.0, 0.8333, 0.3458], ["N", 1.0, 0.3333, 0.3458], ["H", 0.3333, 1.0, 0.3251], ["H", 0.1667, 0.1667, 0.3251], ["H", 0.3333, 0.5, 0.3251], ["H", 0.5, 0.8333, 0.3251], ["H", 0.6667, 0.6667, 0.3251], ["H", 0.6667, 0.1667, 0.3251], ["H", 0.8333, 0.5, 0.3251], ["H", 0.0, 0.8333, 0.3251], ["H", 1.0, 0.3333, 0.3251], ["Ga", 0.9974, 0.5009, 0.0006], ["Ga", 0.1684, 0.8342, 0.0012], ["Ga", 0.0047, 0.9997, 0.0025], ["Ga", 0.1663, 0.3288, 0.0004], ["Ga", 0.331, 0.6662, 0.0006], ["Ga", 0.3366, 0.1717, 0.9994], ["Ga", 0.4931, 0.5029, 0.9979], ["Ga", 0.6702, 0.8325, 0.9986], ["Ga", 0.5007, 0.0003, 0.0014], ["Ga", 0.6699, 0.3386, 0.001], ["Ga", 0.8328, 0.6624, 0.0009], ["Ga", 0.8339, 0.1697, 0.0004], ["N", 0.1657, 0.6671, 0.013], ["N", 0.3348, 0.0019, 0.0141], ["N", 0.1694, 0.1656, 0.0142], ["N", 0.3282, 0.4995, 0.0135], ["N", 0.5038, 0.8333, 0.012], ["N", 0.5024, 0.3388, 0.0122], ["N", 0.6677, 0.6676, 0.0123], ["N", 0.8357, 0.0017, 0.0124], ["N", 0.6663, 0.168, 0.0129], ["N", 0.8343, 0.5004, 0.0153], ["N", 0.0, 0.8311, 0.013], ["N", 0.9994, 0.335, 0.0131], ["Ga", 0.1664, 0.6663, 0.0527], ["Ga", 0.3335, 0.0008, 0.053], ["Ga", 0.168, 0.1672, 0.0532], ["Ga", 0.333, 0.4996, 0.0527], ["Ga", 0.5009, 0.833, 0.0524], ["Ga", 0.5003, 0.3344, 0.0521], ["Ga", 0.6665, 0.6664, 0.0521], ["Ga", 0.8332, 0.0001, 0.0526], ["Ga", 0.6668, 0.1674, 0.0528], ["Ga", 0.8336, 0.5, 0.0536], ["Ga", 0.9999, 0.8324, 0.0529], ["Ga", 0.0002, 0.3339, 0.0526], ["N", 0.0, 0.5, 0.0657], ["N", 0.1667, 0.8333, 0.0657], ["N", 0.0, 0.0, 0.0657], ["N", 0.1667, 0.3333, 0.0657], ["N", 0.3333, 0.6667, 0.0657], ["N", 0.3333, 0.1667, 0.0657], ["N", 0.5, 0.5, 0.0657], ["N", 0.6667, 0.8333, 0.0657], ["N", 0.5, 0.0, 0.0657], ["N", 0.6667, 0.3333, 0.0657], ["N", 0.8333, 0.6667, 0.0657], ["N", 0.8333, 0.1667, 0.0657], ["Ga", 0.0, 0.5, 0.1055], ["Ga", 0.1667, 0.8333, 0.1055], ["Ga", 0.0, 0.0, 0.1055], ["Ga", 0.1667, 0.3333, 0.1055], ["Ga", 0.3333, 0.6667, 0.1055], ["Ga", 0.3333, 0.1667, 0.1055], ["Ga", 0.5, 0.5, 0.1055], ["Ga", 0.6667, 0.8333, 0.1055], ["Ga", 0.5, 0.0, 0.1055], ["Ga", 0.6667, 0.3333, 0.1055], ["Ga", 0.8333, 0.6667, 0.1055], ["Ga", 0.8333, 0.1667, 0.1055], ["N", 0.1667, 0.6667, 0.1185], ["N", 0.3333, 1.0, 0.1185], ["N", 0.1667, 0.1667, 0.1185], ["N", 0.3333, 0.5, 0.1185], ["N", 0.5, 0.8333, 0.1185], ["N", 0.5, 0.3333, 0.1185], ["N", 0.6667, 0.6667, 0.1185], ["N", 0.8333, 1.0, 0.1185], ["N", 0.6667, 0.1667, 0.1185], ["N", 0.8333, 0.5, 0.1185], ["N", 0.0, 0.8333, 0.1185], ["N", 1.0, 0.3333, 0.1185], ["Ga", 0.1667, 0.6667, 0.1582], ["Ga", 0.3333, 1.0, 0.1582], ["Ga", 0.1667, 0.1667, 0.1582], ["Ga", 0.3333, 0.5, 0.1582], ["Ga", 0.5, 0.8333, 0.1582], ["Ga", 0.5, 0.3333, 0.1582], ["Ga", 0.6667, 0.6667, 0.1582], ["Ga", 0.8333, 1.0, 0.1582], ["Ga", 0.6667, 0.1667, 0.1582], ["Ga", 0.8333, 0.5, 0.1582], ["Ga", 0.0, 0.8333, 0.1582], ["Ga", 1.0, 0.3333, 0.1582], ["N", 0.0, 0.5, 0.1712], ["N", 0.1667, 0.8333, 0.1712], ["N", 0.0, 0.0, 0.1712], ["N", 0.1667, 0.3333, 0.1712], ["N", 0.3333, 0.6667, 0.1712], ["N", 0.3333, 0.1667, 0.1712], ["N", 0.5, 0.5, 0.1712], ["N", 0.6667, 0.8333, 0.1712], ["N", 0.5, 0.0, 0.1712], ["N", 0.6667, 0.3333, 0.1712], ["N", 0.8333, 0.6667, 0.1712], ["N", 0.8333, 0.1667, 0.1712], ["Ga", 0.0, 0.5, 0.2109], ["Ga", 0.1667, 0.8333, 0.2109], ["Ga", 0.0, 0.0, 0.2109], ["Ga", 0.1667, 0.3333, 0.2109], ["Ga", 0.3333, 0.6667, 0.2109], ["Ga", 0.3333, 0.1667, 0.2109], ["Ga", 0.5, 0.5, 0.2109], ["Ga", 0.6667, 0.8333, 0.2109], ["Ga", 0.5, 0.0, 0.2109], ["Ga", 0.6667, 0.3333, 0.2109], ["Ga", 0.8333, 0.6667, 0.2109], ["Ga", 0.8333, 0.1667, 0.2109], ["N", 0.1667, 0.6667, 0.2239], ["N", 0.3333, 1.0, 0.2239], ["N", 0.1667, 0.1667, 0.2239], ["N", 0.3333, 0.5, 0.2239], ["N", 0.5, 0.8333, 0.2239], ["N", 0.5, 0.3333, 0.2239], ["N", 0.6667, 0.6667, 0.2239], ["N", 0.8333, 1.0, 0.2239], ["N", 0.6667, 0.1667, 0.2239], ["N", 0.8333, 0.5, 0.2239], ["N", 0.0, 0.8333, 0.2239], ["N", 1.0, 0.3333, 0.2239], ["H", 0.3333, 1.0, 0.2447], ["H", 0.1667, 0.1667, 0.2447], ["H", 0.3333, 0.5, 0.2447], ["H", 0.5, 0.8333, 0.2447], ["H", 0.6667, 0.6667, 0.2447], ["H", 0.6667, 0.1667, 0.2447], ["H", 0.8333, 0.5, 0.2447], ["H", 0.0, 0.8333, 0.2447], ["H", 1.0, 0.3333, 0.2447], ["O", 0.3418, 0.7707, 0.6009], ["O", 0.1241, 0.7969, 0.85], ["O", 0.4702, 0.9791, 0.963], ["O", 0.3498, 0.9799, 0.6954], ["O", 0.1179, 0.7638, 0.7044], ["O", 0.9377, 0.5799, 0.7316], ["O", 0.534, 0.1887, 0.898], ["O", 0.1891, 0.2088, 0.9301], ["O", 0.683, 0.002, 0.919], ["O", 0.5884, 0.3027, 0.8195], ["P", 0.8341, 0.5022, 0.9525], ["O", 0.9986, 0.9965, 0.6064], ["O", 0.4302, 0.3281, 0.7804], ["O", 0.0485, 0.0162, 0.9646], ["O", 0.6682, 0.0935, 0.7207], ["P", 0.5896, 0.806, 0.8446], ["O", 0.3076, 0.6343, 0.6858], ["P", 0.1471, 0.9041, 0.8694], ["P", 0.6699, 0.6171, 0.6261], ["O", 0.209, 0.3574, 0.6062], ["O", 0.3984, 0.6296, 0.637], ["O", 0.3197, 0.1962, 0.8171], ["Ca", 0.6326, 0.4279, 0.8977], ["P", 0.266, 0.2083, 0.7863], ["P", 0.9962, 0.6124, 0.7017], ["O", 0.4855, 0.9448, 0.8894], ["O", 0.1671, 0.4333, 0.6518], ["O", 0.7422, 0.4256, 0.7638], ["O", 0.8259, 0.5003, 0.9223], ["P", 0.7726, 0.021, 0.9453], ["O", 0.8707, 0.6233, 0.6854], ["P", 0.8851, 0.1919, 0.8549], ["O", 0.8128, 0.9623, 0.7871], ["O", 0.0186, 0.5065, 0.6892], ["P", 0.1227, 0.9525, 0.7532], ["O", 0.5152, 0.0667, 0.604], ["O", 0.7012, 0.3631, 0.6068], ["O", 0.5193, 0.879, 0.8352], ["P", 0.412, 0.0802, 0.6233], ["O", 0.3269, 0.3333, 0.9721], ["O", 0.9861, 0.9694, 0.8238], ["O", 0.8643, 0.4968, 0.6441], ["P", 0.2384, 0.7759, 0.621], ["O", 0.3157, 0.116, 0.6066], ["O", 0.5422, 0.5304, 0.6088], ["P", 0.2873, 0.5967, 0.6572], ["O", 0.8296, 0.0827, 0.8295], ["O", 0.5167, 0.6084, 0.9653], ["O", 0.2033, 0.853, 0.9634], ["P", 0.1978, 0.9287, 0.695], ["O", 0.5872, 0.9173, 0.653], ["Ca", 0.7954, 0.3308, 0.8024], ["O", 0.6527, 0.8633, 0.876], ["O", 0.7765, 0.135, 0.9625], ["P", 0.8556, 0.9672, 0.755], ["O", 0.6994, 0.3724, 0.9643], ["P", 0.823, 0.3679, 0.6237], ["O", 0.9076, 0.1617, 0.6028], ["P", 0.6425, 0.9848, 0.8886], ["O", 0.8896, 0.3185, 0.8442], ["O", 0.8316, 0.9892, 0.6418], ["O", 0.33, 0.9736, 0.9216], ["O", 0.0907, 0.8194, 0.7646], ["P", 0.7653, 0.1674, 0.7433], ["O", 0.7272, 0.1196, 0.8732], ["P", 0.3341, 0.3449, 0.9408], ["O", 0.3466, 0.1167, 0.9629], ["O", 0.4834, 0.7211, 0.9225], ["O", 0.0635, 0.1859, 0.6422], ["O", 0.4977, 0.6476, 0.8503], ["P", 0.6695, 0.8812, 0.635], ["O", 0.8653, 0.326, 0.7347], ["P", 0.474, 0.3247, 0.811], ["O", 0.668, 0.5337, 0.6521], ["O", 0.9547, 0.4301, 0.6054], ["O", 0.4332, 0.4169, 0.8738], ["O", 0.9214, 0.0761, 0.931], ["O", 0.7575, 0.8398, 0.7414], ["O", 0.4789, 0.1676, 0.6471], ["O", 0.1151, 0.7669, 0.6049], ["P", 0.4169, 0.6275, 0.9455], ["O", 0.0574, 0.2497, 0.9671], ["Ca", 0.5835, 0.1054, 0.6794], ["O", 0.8036, 0.6748, 0.6093], ["P", 0.7681, 0.4916, 0.6679], ["O", 0.1679, 0.9931, 0.7236], ["O", 0.3276, 0.3267, 0.6484], ["P", 0.3382, 0.9809, 0.9544], ["O", 0.16, 0.2482, 0.7854], ["O", 0.9811, 0.4764, 0.7754], ["O", 0.3178, 0.6553, 0.9632], ["O", 0.7222, 0.8251, 0.8294], ["P", 0.9521, 0.0851, 0.6222], ["P", 0.881, 0.4562, 0.753], ["O", 0.3145, 0.0116, 0.873], ["O", 0.6532, 0.8806, 0.6042], ["P", 0.2101, 0.3336, 0.6371], ["P", 0.8566, 0.9657, 0.817], ["O", 0.7843, 0.2413, 0.6397], ["O", 0.8798, 0.1115, 0.7451], ["O", 0.3096, 0.4687, 0.9338], ["O", 0.2505, 0.081, 0.7701], ["O", 0.7233, 0.8858, 0.9601], ["O", 0.0106, 0.0002, 0.7578], ["O", 0.1195, 0.9483, 0.6732], ["O", 0.19, 0.6665, 0.6433], ["O", 0.6808, 0.5737, 0.8596], ["O", 0.4863, 0.4615, 0.8232], ["O", 0.8395, 0.637, 0.9642], ["P", 0.0585, 0.1391, 0.9492], ["P", 0.4223, 0.044, 0.896], ["O", 0.9639, 0.4971, 0.9638], ["O", 0.4572, 0.3516, 0.9284], ["O", 0.3149, 0.9222, 0.6348], ["O", 0.6691, 0.7402, 0.6419], ["O", 0.9819, 0.177, 0.8727], ["P", 0.5299, 0.52, 0.8539], ["O", 0.6882, 0.3623, 0.6832], ["O", 0.068, 0.9385, 0.8883], ["O", 0.7165, 0.1572, 0.7719]]}, "structure_after_r2scan": {"lattice_angstrom": [[9.567, 5.524, 0.0], [-9.567, 5.524, 0.0], [0.0, 0.0, 49.248]], "sites_fractional": [["Ga", 0.9935, 0.493, 0.5694], ["Ga", 0.1611, 0.8269, 0.5676], ["Ga", 0.0012, 0.9995, 0.5682], ["Ga", 0.1692, 0.3339, 0.569], ["Ga", 0.336, 0.6702, 0.5749], ["Ga", 0.3303, 0.1631, 0.5698], ["Ga", 0.5012, 0.5002, 0.5714], ["Ga", 0.6646, 0.8368, 0.5677], ["Ga", 0.4921, 0.9958, 0.5714], ["Ga", 0.6677, 0.3302, 0.5706], ["Ga", 0.8294, 0.6668, 0.5709], ["Ga", 0.8378, 0.1633, 0.5681], ["N", 0.1632, 0.6577, 0.5577], ["N", 0.328, 0.9969, 0.556], ["N", 0.1673, 0.166, 0.5561], ["N", 0.3374, 0.5038, 0.5583], ["N", 0.4969, 0.8325, 0.5567], ["N", 0.5004, 0.3324, 0.5583], ["N", 0.6646, 0.6675, 0.5573], ["N", 0.8344, 0.9967, 0.5553], ["N", 0.6697, 0.1647, 0.5574], ["N", 0.8315, 0.5026, 0.5569], ["N", 0.9945, 0.8298, 0.5566], ["N", 0.0026, 0.332, 0.556], ["Ga", 0.1671, 0.6645, 0.5178], ["Ga", 0.3333, 1.0, 0.517], ["Ga", 0.1672, 0.1668, 0.5168], ["Ga", 0.3347, 0.5022, 0.5182], ["Ga", 0.4982, 0.833, 0.5175], ["Ga", 0.5002, 0.3335, 0.5179], ["Ga", 0.6664, 0.6666, 0.5174], ["Ga", 0.8334, 0.9995, 0.5163], ["Ga", 0.6668, 0.1662, 0.5176], ["Ga", 0.8334, 0.5009, 0.5174], ["Ga", 0.9987, 0.8325, 0.5169], ["Ga", 0.0008, 0.3335, 0.5167], ["N", 0.0, 0.5, 0.504], ["N", 0.1667, 0.8333, 0.504], ["N", 0.0, 0.0, 0.504], ["N", 0.1667, 0.3333, 0.504], ["N", 0.3333, 0.6667, 0.504], ["N", 0.3333, 0.1667, 0.504], ["N", 0.5, 0.5, 0.504], ["N", 0.6667, 0.8333, 0.504], ["N", 0.5, 0.0, 0.504], ["N", 0.6667, 0.3333, 0.504], ["N", 0.8333, 0.6667, 0.504], ["N", 0.8333, 0.1667, 0.504], ["Ga", 0.0, 0.5, 0.4642], ["Ga", 0.1667, 0.8333, 0.4642], ["Ga", 0.0, 0.0, 0.4642], ["Ga", 0.1667, 0.3333, 0.4642], ["Ga", 0.3333, 0.6667, 0.4642], ["Ga", 0.3333, 0.1667, 0.4642], ["Ga", 0.5, 0.5, 0.4642], ["Ga", 0.6667, 0.8333, 0.4642], ["Ga", 0.5, 0.0, 0.4642], ["Ga", 0.6667, 0.3333, 0.4642], ["Ga", 0.8333, 0.6667, 0.4642], ["Ga", 0.8333, 0.1667, 0.4642], ["N", 0.1667, 0.6667, 0.4512], ["N", 0.3333, 1.0, 0.4512], ["N", 0.1667, 0.1667, 0.4512], ["N", 0.3333, 0.5, 0.4512], ["N", 0.5, 0.8333, 0.4512], ["N", 0.5, 0.3333, 0.4512], ["N", 0.6667, 0.6667, 0.4512], ["N", 0.8333, 1.0, 0.4512], ["N", 0.6667, 0.1667, 0.4512], ["N", 0.8333, 0.5, 0.4512], ["N", 0.0, 0.8333, 0.4512], ["N", 1.0, 0.3333, 0.4512], ["Ga", 0.1667, 0.6667, 0.4115], ["Ga", 0.3333, 1.0, 0.4115], ["Ga", 0.1667, 0.1667, 0.4115], ["Ga", 0.3333, 0.5, 0.4115], ["Ga", 0.5, 0.8333, 0.4115], ["Ga", 0.5, 0.3333, 0.4115], ["Ga", 0.6667, 0.6667, 0.4115], ["Ga", 0.8333, 1.0, 0.4115], ["Ga", 0.6667, 0.1667, 0.4115], ["Ga", 0.8333, 0.5, 0.4115], ["Ga", 0.0, 0.8333, 0.4115], ["Ga", 1.0, 0.3333, 0.4115], ["N", 0.0, 0.5, 0.3985], ["N", 0.1667, 0.8333, 0.3985], ["N", 0.0, 0.0, 0.3985], ["N", 0.1667, 0.3333, 0.3985], ["N", 0.3333, 0.6667, 0.3985], ["N", 0.3333, 0.1667, 0.3985], ["N", 0.5, 0.5, 0.3985], ["N", 0.6667, 0.8333, 0.3985], ["N", 0.5, 0.0, 0.3985], ["N", 0.6667, 0.3333, 0.3985], ["N", 0.8333, 0.6667, 0.3985], ["N", 0.8333, 0.1667, 0.3985], ["Ga", 0.0, 0.5, 0.3588], ["Ga", 0.1667, 0.8333, 0.3588], ["Ga", 0.0, 0.0, 0.3588], ["Ga", 0.1667, 0.3333, 0.3588], ["Ga", 0.3333, 0.6667, 0.3588], ["Ga", 0.3333, 0.1667, 0.3588], ["Ga", 0.5, 0.5, 0.3588], ["Ga", 0.6667, 0.8333, 0.3588], ["Ga", 0.5, 0.0, 0.3588], ["Ga", 0.6667, 0.3333, 0.3588], ["Ga", 0.8333, 0.6667, 0.3588], ["Ga", 0.8333, 0.1667, 0.3588], ["N", 0.1667, 0.6667, 0.3458], ["N", 0.3333, 1.0, 0.3458], ["N", 0.1667, 0.1667, 0.3458], ["N", 0.3333, 0.5, 0.3458], ["N", 0.5, 0.8333, 0.3458], ["N", 0.5, 0.3333, 0.3458], ["N", 0.6667, 0.6667, 0.3458], ["N", 0.8333, 1.0, 0.3458], ["N", 0.6667, 0.1667, 0.3458], ["N", 0.8333, 0.5, 0.3458], ["N", 0.0, 0.8333, 0.3458], ["N", 1.0, 0.3333, 0.3458], ["H", 0.3333, 1.0, 0.3251], ["H", 0.1667, 0.1667, 0.3251], ["H", 0.3333, 0.5, 0.3251], ["H", 0.5, 0.8333, 0.3251], ["H", 0.6667, 0.6667, 0.3251], ["H", 0.6667, 0.1667, 0.3251], ["H", 0.8333, 0.5, 0.3251], ["H", 0.0, 0.8333, 0.3251], ["H", 1.0, 0.3333, 0.3251], ["Ga", 0.9955, 0.4996, 0.9998], ["Ga", 0.1675, 0.8331, 0.0012], ["Ga", 0.0043, 0.9997, 0.0022], ["Ga", 0.164, 0.3284, 0.0008], ["Ga", 0.3298, 0.6644, 0.0002], ["Ga", 0.3368, 0.1712, 0.9986], ["Ga", 0.4914, 0.5006, 0.9973], ["Ga", 0.669, 0.8305, 0.9984], ["Ga", 0.499, 0.9986, 0.0011], ["Ga", 0.6683, 0.337, 0.0011], ["Ga", 0.8313, 0.661, 0.0004], ["Ga", 0.8317, 0.1679, 0.0008], ["N", 0.1643, 0.6653, 0.0128], ["N", 0.334, 0.0014, 0.0139], ["N", 0.17, 0.1659, 0.0139], ["N", 0.3275, 0.4979, 0.0132], ["N", 0.5026, 0.8318, 0.0118], ["N", 0.5011, 0.3374, 0.0122], ["N", 0.6666, 0.6659, 0.0122], ["N", 0.8351, 0.0006, 0.0125], ["N", 0.6644, 0.1663, 0.0129], ["N", 0.8336, 0.4997, 0.0151], ["N", 0.9989, 0.8304, 0.0126], ["N", 0.9976, 0.3342, 0.013], ["Ga", 0.166, 0.6659, 0.0526], ["Ga", 0.3335, 0.0009, 0.053], ["Ga", 0.1683, 0.1672, 0.0531], ["Ga", 0.333, 0.4995, 0.0526], ["Ga", 0.5008, 0.8329, 0.0523], ["Ga", 0.4999, 0.3342, 0.0521], ["Ga", 0.6664, 0.6662, 0.0521], ["Ga", 0.8331, 0.9999, 0.0526], ["Ga", 0.6662, 0.167, 0.0528], ["Ga", 0.8336, 0.5, 0.0535], ["Ga", 0.9995, 0.8322, 0.0528], ["Ga", 0.9998, 0.3341, 0.0527], ["N", 0.0, 0.5, 0.0657], ["N", 0.1667, 0.8333, 0.0657], ["N", 0.0, 0.0, 0.0657], ["N", 0.1667, 0.3333, 0.0657], ["N", 0.3333, 0.6667, 0.0657], ["N", 0.3333, 0.1667, 0.0657], ["N", 0.5, 0.5, 0.0657], ["N", 0.6667, 0.8333, 0.0657], ["N", 0.5, 0.0, 0.0657], ["N", 0.6667, 0.3333, 0.0657], ["N", 0.8333, 0.6667, 0.0657], ["N", 0.8333, 0.1667, 0.0657], ["Ga", 0.0, 0.5, 0.1055], ["Ga", 0.1667, 0.8333, 0.1055], ["Ga", 0.0, 0.0, 0.1055], ["Ga", 0.1667, 0.3333, 0.1055], ["Ga", 0.3333, 0.6667, 0.1055], ["Ga", 0.3333, 0.1667, 0.1055], ["Ga", 0.5, 0.5, 0.1055], ["Ga", 0.6667, 0.8333, 0.1055], ["Ga", 0.5, 0.0, 0.1055], ["Ga", 0.6667, 0.3333, 0.1055], ["Ga", 0.8333, 0.6667, 0.1055], ["Ga", 0.8333, 0.1667, 0.1055], ["N", 0.1667, 0.6667, 0.1185], ["N", 0.3333, 1.0, 0.1185], ["N", 0.1667, 0.1667, 0.1185], ["N", 0.3333, 0.5, 0.1185], ["N", 0.5, 0.8333, 0.1185], ["N", 0.5, 0.3333, 0.1185], ["N", 0.6667, 0.6667, 0.1185], ["N", 0.8333, 1.0, 0.1185], ["N", 0.6667, 0.1667, 0.1185], ["N", 0.8333, 0.5, 0.1185], ["N", 0.0, 0.8333, 0.1185], ["N", 1.0, 0.3333, 0.1185], ["Ga", 0.1667, 0.6667, 0.1582], ["Ga", 0.3333, 1.0, 0.1582], ["Ga", 0.1667, 0.1667, 0.1582], ["Ga", 0.3333, 0.5, 0.1582], ["Ga", 0.5, 0.8333, 0.1582], ["Ga", 0.5, 0.3333, 0.1582], ["Ga", 0.6667, 0.6667, 0.1582], ["Ga", 0.8333, 1.0, 0.1582], ["Ga", 0.6667, 0.1667, 0.1582], ["Ga", 0.8333, 0.5, 0.1582], ["Ga", 0.0, 0.8333, 0.1582], ["Ga", 1.0, 0.3333, 0.1582], ["N", 0.0, 0.5, 0.1712], ["N", 0.1667, 0.8333, 0.1712], ["N", 0.0, 0.0, 0.1712], ["N", 0.1667, 0.3333, 0.1712], ["N", 0.3333, 0.6667, 0.1712], ["N", 0.3333, 0.1667, 0.1712], ["N", 0.5, 0.5, 0.1712], ["N", 0.6667, 0.8333, 0.1712], ["N", 0.5, 0.0, 0.1712], ["N", 0.6667, 0.3333, 0.1712], ["N", 0.8333, 0.6667, 0.1712], ["N", 0.8333, 0.1667, 0.1712], ["Ga", 0.0, 0.5, 0.2109], ["Ga", 0.1667, 0.8333, 0.2109], ["Ga", 0.0, 0.0, 0.2109], ["Ga", 0.1667, 0.3333, 0.2109], ["Ga", 0.3333, 0.6667, 0.2109], ["Ga", 0.3333, 0.1667, 0.2109], ["Ga", 0.5, 0.5, 0.2109], ["Ga", 0.6667, 0.8333, 0.2109], ["Ga", 0.5, 0.0, 0.2109], ["Ga", 0.6667, 0.3333, 0.2109], ["Ga", 0.8333, 0.6667, 0.2109], ["Ga", 0.8333, 0.1667, 0.2109], ["N", 0.1667, 0.6667, 0.2239], ["N", 0.3333, 1.0, 0.2239], ["N", 0.1667, 0.1667, 0.2239], ["N", 0.3333, 0.5, 0.2239], ["N", 0.5, 0.8333, 0.2239], ["N", 0.5, 0.3333, 0.2239], ["N", 0.6667, 0.6667, 0.2239], ["N", 0.8333, 1.0, 0.2239], ["N", 0.6667, 0.1667, 0.2239], ["N", 0.8333, 0.5, 0.2239], ["N", 0.0, 0.8333, 0.2239], ["N", 1.0, 0.3333, 0.2239], ["H", 0.3333, 1.0, 0.2447], ["H", 0.1667, 0.1667, 0.2447], ["H", 0.3333, 0.5, 0.2447], ["H", 0.5, 0.8333, 0.2447], ["H", 0.6667, 0.6667, 0.2447], ["H", 0.6667, 0.1667, 0.2447], ["H", 0.8333, 0.5, 0.2447], ["H", 0.0, 0.8333, 0.2447], ["H", 1.0, 0.3333, 0.2447], ["O", 0.3425, 0.826, 0.5977], ["O", 0.0544, 0.779, 0.8487], ["O", 0.4667, 0.9738, 0.9627], ["O", 0.3486, 0.9788, 0.6942], ["O", 0.1217, 0.7689, 0.7081], ["O", 0.9277, 0.5854, 0.7332], ["O", 0.4889, 0.1661, 0.891], ["O", 0.1919, 0.2113, 0.9294], ["O", 0.6843, 0.0023, 0.9199], ["O", 0.5833, 0.2917, 0.8199], ["P", 0.8249, 0.4957, 0.9521], ["O", 0.9997, 0.0034, 0.6062], ["O", 0.4417, 0.3279, 0.7787], ["O", 0.0517, 0.0211, 0.9645], ["O", 0.6406, 0.0896, 0.7244], ["P", 0.6243, 0.8341, 0.8432], ["O", 0.3708, 0.6467, 0.666], ["P", 0.1142, 0.8836, 0.8697], ["P", 0.6672, 0.6185, 0.6263], ["O", 0.2059, 0.3172, 0.6046], ["O", 0.3572, 0.6198, 0.613], ["O", 0.3267, 0.2342, 0.8178], ["Ca", 0.6311, 0.41, 0.8932], ["P", 0.2737, 0.2327, 0.7866], ["P", 0.9993, 0.6184, 0.7044], ["O", 0.4842, 0.9354, 0.8898], ["O", 0.1626, 0.4446, 0.6419], ["O", 0.7473, 0.4508, 0.7697], ["O", 0.8138, 0.4903, 0.9219], ["P", 0.7766, 0.0232, 0.9457], ["O", 0.8816, 0.6322, 0.6862], ["P", 0.8862, 0.2259, 0.861], ["O", 0.8952, 0.0477, 0.7916], ["O", 0.0312, 0.5165, 0.6931], ["P", 0.1128, 0.9685, 0.7553], ["O", 0.5183, 0.091, 0.6044], ["O", 0.7092, 0.377, 0.6069], ["O", 0.5479, 0.9015, 0.8343], ["P", 0.4187, 0.1069, 0.6241], ["O", 0.3395, 0.3363, 0.9706], ["O", 0.0292, 0.0302, 0.8327], ["O", 0.8726, 0.5078, 0.6445], ["P", 0.2388, 0.8133, 0.6197], ["O", 0.323, 0.1413, 0.6071], ["O", 0.542, 0.5192, 0.6095], ["P", 0.2896, 0.603, 0.6413], ["O", 0.8574, 0.1277, 0.8343], ["O", 0.5178, 0.6139, 0.9654], ["O", 0.1996, 0.8489, 0.9635], ["P", 0.2001, 0.934, 0.6988], ["O", 0.5848, 0.9264, 0.6514], ["Ca", 0.8045, 0.3469, 0.8055], ["O", 0.6714, 0.879, 0.876], ["O", 0.7791, 0.1367, 0.9629], ["P", 0.8673, 0.0031, 0.7593], ["O", 0.6917, 0.3665, 0.9643], ["P", 0.8283, 0.378, 0.6238], ["O", 0.8939, 0.1572, 0.6036], ["P", 0.6437, 0.9882, 0.8896], ["O", 0.8765, 0.3463, 0.8508], ["O", 0.8276, 0.9786, 0.6417], ["O", 0.3231, 0.9597, 0.9214], ["O", 0.043, 0.8327, 0.7682], ["P", 0.7413, 0.1718, 0.746], ["O", 0.7203, 0.1288, 0.8758], ["P", 0.3409, 0.346, 0.9393], ["O", 0.345, 0.1123, 0.9618], ["O", 0.4821, 0.7273, 0.923], ["O", 0.0519, 0.187, 0.643], ["O", 0.5434, 0.674, 0.8458], ["P", 0.6645, 0.8831, 0.6344], ["O", 0.8267, 0.3296, 0.7357], ["P", 0.4875, 0.336, 0.8096], ["O", 0.6793, 0.5484, 0.6531], ["O", 0.9596, 0.4384, 0.6056], ["O", 0.4598, 0.4373, 0.8681], ["O", 0.9247, 0.0806, 0.9312], ["O", 0.7517, 0.8624, 0.7563], ["O", 0.4874, 0.1919, 0.6481], ["O", 0.1102, 0.7975, 0.6053], ["P", 0.4163, 0.6285, 0.9453], ["O", 0.066, 0.2574, 0.9666], ["Ca", 0.5805, 0.1129, 0.6803], ["O", 0.8002, 0.6862, 0.6093], ["P", 0.777, 0.5019, 0.6685], ["O", 0.2017, 0.0005, 0.7296], ["O", 0.3155, 0.3345, 0.6514], ["P", 0.3346, 0.9749, 0.9539], ["O", 0.1824, 0.2892, 0.7824], ["O", 0.9801, 0.4716, 0.7745], ["O", 0.3108, 0.6469, 0.963], ["O", 0.7665, 0.8726, 0.8294], ["P", 0.9451, 0.0838, 0.6221], ["P", 0.8721, 0.4639, 0.7552], ["O", 0.2821, 0.9419, 0.8718], ["O", 0.6522, 0.8865, 0.6037], ["P", 0.2008, 0.3248, 0.6356], ["P", 0.9034, 0.0231, 0.8221], ["O", 0.7877, 0.2521, 0.6401], ["O", 0.8659, 0.1294, 0.746], ["O", 0.3179, 0.4714, 0.9325], ["O", 0.2298, 0.0842, 0.776], ["O", 0.729, 0.888, 0.9603], ["O", 0.0174, 0.0363, 0.7494], ["O", 0.1082, 0.9552, 0.6806], ["O", 0.1993, 0.6862, 0.6383], ["O", 0.7138, 0.5855, 0.8577], ["O", 0.5325, 0.4897, 0.8185], ["O", 0.8317, 0.6314, 0.9636], ["P", 0.0633, 0.1443, 0.949], ["P", 0.3984, 0.0159, 0.8937], ["O", 0.956, 0.492, 0.9631], ["O", 0.4588, 0.3505, 0.925], ["O", 0.3125, 0.9493, 0.6365], ["O", 0.6418, 0.7317, 0.6408], ["O", 0.9834, 0.2212, 0.8802], ["P", 0.5679, 0.5417, 0.8497], ["O", 0.6968, 0.3725, 0.6837], ["O", 0.0691, 0.9416, 0.8912], ["O", 0.7034, 0.1661, 0.7752]]}, "definitions": "The barrier for holes is the channel's valence edge less the insulator's, and that for electrons is the insulator's conduction edge less the channel's. By our own rule, the glass's valence edge passes over one filled level for every 20 anions, which in oxides usually puts it 0.2 to 0.7 eV under the highest, and with nitrogen can put it further. Its conduction edge passes over up to as many empty levels that are spread over fewer than ten atoms.", "run_times": ["r²SCAN and HSE06 on the channel's crystal (4 atoms): 11 s on 16 vCPUs (Intel Xeon).", "melt, quench and vibrations of the glass with PET-MAD, 6 runs (111 atoms): 1,485 to 1,646 s each on 4 vCPUs (Intel Xeon).", "r²SCAN relaxation of the glass in the DFT code, 6 runs (111 atoms): 611 to 1,165 s each on 16 vCPUs (Intel Xeon).", "levels of the glass in the DFT code, once with HSE06 and twice with dielectric-dependent PBE0, 6 runs (111 atoms): 354 to 525 s each on 16 vCPUs (Intel Xeon).", "melt and quench of the insulator on the channel with PET-MAD, 10 runs (288 atoms): 672 to 2,153 s each on 16 vCPUs (AMD EPYC, Intel Xeon).", "r²SCAN relaxation of the stack in the DFT code, 10 runs (378 atoms): 727 to 1,660 s each on 16 vCPUs (Intel Xeon)."]}